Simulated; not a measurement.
{"formula": "Ba2La3Si3O12F", "space_group": "P6_3/m", "property": "Seebeck coefficient against doping and temperature", "of": {"carriers": "electrons"}, "method": {"name": "Boltzmann equation at a constant relaxation time, on HSE06's bands with spin–orbit coupling, as our own script fitted them to its levels and r²SCAN's", "program": "The DFT code and BoltzTraP2 26.3.1", "known_error": "In our only tests with gaps over 1 eV in r²SCAN, on three oxides and TiCoSb, whose gaps reach 2.2 eV, it fell short of all 14 measured coefficients, typically by a third."}, "notes": ["BoltzTraP2 interpolated the bands from 30 k-points that symmetry leaves distinct, and misses further points near the edges by about 3 meV.", "Each mass is that of one parabolic band with as many electrons and the same conductivity or Seebeck coefficient.", "The values without an axis are for grains of all orientations side by side.", "While one sign of carrier conducts, the coefficient depends on how the relaxation time changes with energy, and not on its length. The second set of values has scattering in proportion to the density of states, which in doped crystals missed measurements by more, nearly always falling short, and sometimes had the wrong sign.", "The highest power factor is sought among the dopings of 10¹⁷ to 10²¹ per cm³ that give the coefficient the carriers' own sign, and leave the Fermi level within 0.5 eV of the gap.", "Doping only moves the Fermi level in the static crystal's bands, which is crude at 10²¹ per cm³. Phonon drag and polarons are left out, and whether the crystal can be so doped or so heated isn't calculated.", "The remaining notes are on the crystal's structure and ground state.", "The gap in r²SCAN is typically 20 to 30% too narrow, by our tests."], "caution": "Some of these results are doubtful; see the notes after them.", "structure": {"cell": {"a": 9.937, "c": 7.395}, "sites": [["Ba", "4f", "1/3", "2/3", 0.0029], ["La", "6h", 0.2566, 0.0071, 0.25], ["Si", "6h", 0.0193, 0.638, 0.25], ["O", "6h", 0.0906, 0.5211, 0.25], ["O", "6h", 0.457, 0.2882, 0.25], ["O", "12i", 0.0866, 0.7555, 0.0752], ["F", "2a", 0, 0, 0.25]], "relaxed_in": "r²SCAN", "starting_structure": "a calculated one from the Open Quantum Materials Database"}, "values": {"net_doping_per_cm3": [1e+18, 1e+19, 1e+20, 1e+21], "seebeck_coefficient_microvolt_per_K": {"300 K": [-385, -197, -61, -13], "600 K": [-491, -296, -130, -34], "900 K": [-587, -390, -206, -71]}, "seebeck_coefficient_with_scattering_by_density_of_states_microvolt_per_K": {"300 K": [-324, -141, -9, 113], "600 K": [-423, -229, -58, 81], "900 K": [-516, -319, -131, 30]}, "seebeck_coefficient_by_axis_microvolt_per_K": {"a": {"300 K": [-382, -194, -55, 27], "600 K": [-482, -287, -116, 1], "900 K": [-571, -374, -188, -41]}, "c": {"300 K": [-390, -203, -72, -41], "600 K": [-509, -316, -154, -67], "900 K": [-614, -418, -236, -103]}}, "conductivity_over_relaxation_time_1e18_per_ohm_m_s": {"300 K": [0.058, 0.56, 4.0, 8.5], "600 K": [0.038, 0.37, 2.7, 7.1], "900 K": [0.017, 0.17, 1.4, 5.4]}, "conductivity_over_relaxation_time_by_axis_1e18_per_ohm_m_s": {"a": {"300 K": [0.061, 0.58, 4.0, 5.3], "600 K": [0.039, 0.37, 2.6, 5.2], "900 K": [0.016, 0.16, 1.3, 4.2]}, "c": {"300 K": [0.052, 0.51, 4.1, 15], "600 K": [0.038, 0.37, 2.9, 11], "900 K": [0.019, 0.18, 1.6, 7.8]}}, "fermi_level_above_the_conduction_band_bottom_eV": {"300 K": [-0.05, 0.02, 0.14, 0.31], "600 K": [-0.17, -0.05, 0.09, 0.27], "900 K": [-0.36, -0.18, 0.0, 0.21]}, "conductivity_mass_in_electron_masses": {"300 K": [0.49, 0.51, 0.7, 3.3], "600 K": [0.74, 0.77, 1.1, 4.0], "900 K": [1.7, 1.7, 2.0, 5.2]}, "seebeck_mass_in_electron_masses": {"300 K": [0.43, 0.43, 0.45, 0.43], "600 K": [0.49, 0.5, 0.54, 0.56], "900 K": [0.69, 0.69, 0.73, 0.81]}, "highest_power_factor_over_relaxation_time_1e10_W_per_m_K2_s": {"300 K": 2.3, "600 K": 4.7, "900 K": 6.0}, "doping_at_that_power_factor_per_cm3": {"300 K": 2e+19, "600 K": 5e+19, "900 K": 1e+20}, "seebeck_coefficient_at_that_power_factor_microvolt_per_K": {"300 K": -147, "600 K": -168, "900 K": -182}, "gap_of_these_bands_eV": 6.67}, "ground_state": {"method": "r²SCAN", "program": "dft", "energy_above_hull_meV_per_atom": 0, "magnetic_order": "none"}, "notes_on_the_results": {"notes": ["The bands are r²SCAN's, corrected by a fit to HSE06's own levels at 32 k-points. Near the edges the fit misses a point that is left out of it by about 26 meV, on average.", "The bands have a gap of 6.67 eV, against a gap of 5.34 eV in r²SCAN with spin–orbit coupling. HSE06 places f bands only roughly, so these results would be unreliable if the narrow f bands of La lay near a band edge, which this calculation doesn't tell.", "Within 0.3 eV of their bottom, the conduction bands have minima at Γ (one valley). Near the conduction band's bottom the fit misses one of HSE06's own levels by 39 meV, so a valley there may be only the fit's, and the electrons' masses and coefficients may be well off."]}, "run_times": {"this_property": ["r²SCAN+SOC single point with band energies, 5 runs (42 atoms, 3×3×3 k-mesh): from 18 s (bands at 3 k-points) to 1.8 min (bands at 16 k-points) on 16 vCPUs, summing to 4.7 min.", "Gaussian-process model of a hybrid's correction to the bands, 5 runs: 1 to 2 s each on 4 vCPUs (AMD EPYC), summing to 8 s.", "HSE06+SOC single point with band energies, 6 runs (42 atoms, 12 k-points, light settings): from 11 min (bands at 4 k-points) to 32 min (bands at 6 k-points) on 8 vCPUs (Intel Xeon), summing to 2.0 h.", "BoltzTraP2, band interpolation and Boltzmann transport (42 atoms, 54 bands, 30 irreducible k-points): 7 s on 4 vCPUs (AMD EPYC).", "BoltzTraP2, band interpolation and search for valleys (42 atoms, 54 bands, 30 irreducible k-points): 2 s on 4 vCPUs (AMD EPYC).", "Together these used 18 vCPU-hours."]}}